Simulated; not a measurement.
{"formula": "Cs3Pm2AcTe6", "space_group": "C2/m", "property": "relaxed structure and formation energy", "method": {"name": "r²SCAN+rVV10", "program": "our DFT code", "known_error": "On compounds with a large volume per atom in our tests, it missed measured formation enthalpies by 0.06 eV per atom and volumes by 1.7% on average."}, "notes": ["A learned potential took the relaxation's first steps, and DFT finished it. No distortion of lower symmetry was looked for, except any that an order of spins or orbitals brings, so the crystal may be unstable against one.", "The values with spin–orbit coupling rest on a further run, with no atom moved. All the others leave it out. In our tests on six compounds, our DFT code and VASP differed by 0.01 eV per atom on average in the coupling's effect on the formation energy.", "The hull is built from a list of measured and predicted phases of these elements, in the same method. Most of those were relaxed by a learned potential and then loosely by DFT, which in a few left the potential's cell as it was.", "The density takes Pm's mass number as 145.", "A label such as Cs1 counts that element's sites, in the structure's order.", "The formation energy is relative to bcc Cs, double hcp Pm, fcc Ac and trigonal Te.", "Our list of phases has no other structure of this formula, so none was compared.", "Pm is calculated as trivalent, with its 4f electrons held in the core, so their moment and levels are left out. Its PAW file is pslibrary's, regenerated with an added f projector that was set by agreement with VASP.", "Holding 4f in the core leaves false steps in formation energy from one lanthanide to the next. The energy above the hull mostly cancels these steps. A frozen 4f shell overstates the lanthanides' contraction. In our r²SCAN tests against measured cells, insulators' volumes were typically 2% too large with Pr or Nd and 1 to 2% too small with Dy to Tm, against 0.5% too large with Y, La or Lu.", "Promethium and actinium have no stable isotopes, so this crystal is radioactive.", "The gap in r²SCAN+rVV10 is typically 20 to 30% too narrow, by our tests.", "With spin–orbit coupling a gap in r²SCAN+rVV10 is usually too narrow, so it needn't be nearer the real one than the gap without.", "Its values with spin–orbit coupling are our DFT code's without it, plus the changes that VASP finds in r²SCAN, since our DFT code can't add it with our PAW files that hold 4f electrons in the core."], "values": {"formation_energy_eV_per_atom": -1.711, "energy_above_hull_meV_per_atom": 5, "band_gap_eV": 1.73, "gap_is_direct": false, "least_direct_gap_eV": 2.13, "density_g_per_cm3": 5.51, "volume_Å3_per_atom": 42.26, "magnetic_order_without_4f_moments": "none", "formation_energy_with_spin_orbit_eV_per_atom": -1.695, "band_gap_with_spin_orbit_eV": 1.44, "least_direct_gap_with_spin_orbit_eV": 1.99, "dimensions_of_bonding": 3, "is_polar": false, "nearest_neighbours_Å": {"Pm–Te": 3.19, "Ac–Te": 3.31, "Cs–Te": 3.74}, "neighbours": {"Cs1": "6 Te (2 at 3.74 and 4 at 3.84 Å) [CsTe₆ octahedron, angles 75 to 105°]", "Cs2": "6 Te (2 at 3.76, 2 at 3.82 and 2 at 3.84 Å) [CsTe₆ octahedron, angles 74 to 106°]", "Pm": "6 Te at 3.19 Å [PmTe₆ octahedron, angles 85 to 92°]", "Ac": "6 Te (2 at 3.31 and 4 at 3.32 Å) [AcTe₆ octahedron, angles 86 to 94°]", "Te1": "2 Pm at 3.19 Å, 1 Ac at 3.31 Å and 3 Cs (1 at 3.74 and 2 at 3.82 Å)", "Te2": "2 Pm at 3.19 Å, 1 Ac at 3.32 Å and 3 Cs (1 at 3.76 and 2 at 3.84 Å)"}, "lowest_mixture_of_other_formulas": [{"formula": "CsPmTe2", "space_group": "R-3m", "share_of_atoms": 0.667, "formation_energy_eV_per_atom": -1.684, "structure_is_by_analogy": true}, {"formula": "CsAcTe2", "space_group": "R-3m", "share_of_atoms": 0.333, "formation_energy_eV_per_atom": -1.78, "structure_is_by_analogy": true}], "energy_above_that_mixture_meV_per_atom": 5}, "structure": {"cell": {"a": 8.121, "b": 14.066, "c": 9.282, "beta": 106.98}, "sites": [["Cs", "2a", 0, 0, 0], ["Cs", "4g", 0, 0.3372, 0], ["Pm", "4h", 0, 0.1671, 0.5], ["Ac", "2d", 0, 0.5, 0.5], ["Te", "4i", 0.2194, 0, 0.6974], ["Te", "8j", 0.2397, 0.3269, 0.6993]], "relaxed_in": "r²SCAN+rVV10", "before_relaxation": {"source": "a calculated one from the Alexandria database", "space_group": "C2/m", "cell": {"a": 8.207, "b": 14.215, "c": 9.369, "beta": 107}, "sites": [["Cs", "2a", 0, 0, 0], ["Cs", "4g", 0, 0.3358, 0], ["Pm", "4h", 0, 0.1669, 0.5], ["Ac", "2d", 0, 0.5, 0.5], ["Te", "4i", 0.2194, 0, 0.6957], ["Te", "8j", 0.2385, 0.3271, 0.6966]]}}, "notes_on_the_results": {"notes": ["Through its 6 Te, Pm shares edges with 3 Pm and 3 Ac. Through its 6 Te, Ac shares edges with 6 Pm. That count leaves out Cs.", "No moments survive from a start with parallel spins.", "The band gap is indirect, from Γ to the zone-boundary point k = (0, 1, 0). The least direct gap lies at a point near k = (0.5, 0.34, −0.45). Here k is in the reciprocal axes of the conventional cell.", "In VASP's r²SCAN, the gap with spin–orbit coupling is 1.49 eV, against 1.77 eV without it. Its band edges weren't searched for again with spin–orbit coupling, so its gap with that may be too wide."]}, "run_times": {"relaxation_and_ground_state": ["The learned potential PET-OMat, first guess at the structure, which DFT may not use (12 atoms): 7 s on 4 vCPUs (AMD EPYC).", "Our DFT code, r²SCAN+rVV10 single point (12 atoms, 3×3×3 k-mesh, spin-polarised): 2.7 min on 4 vCPUs (Intel Xeon).", "Our DFT code, r²SCAN+rVV10 relaxation, 2 runs (12 atoms): 23 s (96 k-points, 2 steps) and 79 s (3×3×3 k-mesh, 6 steps) on 16 vCPUs.", "Our DFT code, r²SCAN+rVV10 single point with band energies, 3 runs (12 atoms, 3×3×3 k-mesh): from 13 s (bands at 58 k-points) to 50 s (bands at 44 k-points) on 16 vCPUs, summing to 1.7 min."]}}